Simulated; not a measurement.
{"formula": "KBaAmWO6", "space_group": "F-43m", "property": "refractive index and optical absorption", "method": {"name": "r²SCAN by independent particles, moved to HSE06's gap, without excitons, local fields, phonons or spin–orbit coupling", "program": "dft", "known_error": "In our test on PbTe, whose gap spin–orbit coupling nearly closes, this method falsely made it a solar cell of 28% efficiency."}, "notes": ["Spin–orbit coupling, which is left out, splits a partly filled f shell, and may change the gap and this spectrum markedly.", "The onsets share the error of HSE06's gap. We have no test on such magnets, and in our tests on four magnetic dioxides of actinides HSE06 missed the measured gap by 0.3 eV on average.", "Coordinates of k are in the reciprocal axes of the conventional cell.", "The remaining notes are on the crystal's structure and ground state.", "Nearly all the compounds of Am from which the hull is built are copies of like elements' compounds, so a missing competing phase is likelier than usual.", "A partly filled 5f shell has several states in r²SCAN, and a calculation can end in one that is up to 0.1 eV per atom above the lowest, with another gap and another ranking of the magnetic orders. In our tests against measurement, r²SCAN bound trivalent americium too weakly, by about 0.8 eV for each Am atom, and tetravalent by 0.4. So it can make americium divalent where it really isn't.", "The ground state's moments on americium are the spins alone, without the orbital moments that spin–orbit coupling brings. In trivalent americium, the usual kind, the orbital moment cancels the spin, so americium may really have no moment.", "r²SCAN puts the filled 5f levels of americium too high and the empty ones too low, so the real gap may be much wider than r²SCAN's, as it was by 1.5 to 2 eV in our tests of three dioxides.", "The ground state's two gaps alone don't show whether spin–orbit coupling has inverted the bands.", "With spin–orbit coupling a gap in r²SCAN is usually too narrow, unless the bands are inverted, so it needn't be nearer the real one than the gap without.", "r²SCAN can choose the wrong magnetic order, or give one to a crystal that really has none."], "caution": "Some of these results are doubtful; see the notes after them.", "values": {"refractive_index_at_long_wavelengths": 2.23, "electronic_permittivity": 4.96, "refractive_index_at_589_nm": 2.59, "abbe_number": null, "onset_of_direct_absorption_at_1_per_μm_eV": 2.23, "onset_above_band_gap_eV": 0.08, "onset_of_direct_absorption_at_10_per_μm_eV": 2.31, "direct_absorption_at_589_nm_per_μm": 0, "efficiency_of_an_ideal_solar_cell_0.5_μm_thick_by_direct_absorption_percent": 17.3}, "structure": {"cell": {"a": 8.469}, "sites": [["K", "4a", 0, 0, 0], ["Ba", "4b", 0.5, 0.5, 0.5], ["Am", "4c", 0.25, 0.25, 0.25], ["W", "4d", 0.75, 0.75, 0.75], ["O", "24g", 0.5224, 0.25, 0.25]], "relaxed_in": "r²SCAN", "starting_structure": "a guess, made by putting other elements into another crystal's structure, with its cell estimated from like compounds, by learned potentials and a fit to DFT's volumes"}, "ground_state": {"method": "r²SCAN", "program": "dft", "energy_above_hull_meV_per_atom": 28, "magnetic_order": "ferromagnetic", "kind_of_order_is_decided_in_this_method": false}, "notes_on_the_results": {"notes": ["Spin–orbit coupling takes much of r²SCAN's gap, so this spectrum, which lacks it, may be far from the real one.", "Every transition is moved up by 1.55 eV, which makes the least direct gap 2.21 eV, as in HSE06. The band gap in HSE06 is 2.15 eV, and without phonons nothing is absorbed between the two.", "The transition across r²SCAN's least direct gap, at a point near k = (0.51, 0.2, 0.2), is forbidden or nearly so: its Kane energy 2|p|²/m is under 0.01 eV. No transition at that point up to 3.0 eV higher has a mean Kane energy of 1 eV. But absorption is strong just above that gap, so the transition across the least direct gap doesn't describe the edge.", "The polarisations' onsets lie close together: their spread, from where one reaches 1 per μm to where all do, is 0.04 eV.", "Up to 9 eV, the mean ε₂, smoothed by 0.1 eV, has peaks of 3.5 at 2.4 eV, 2.2 at 3.8 eV, 1.5 at 4.4 eV and 8.0 at 6.5 eV.", "The mean index doesn't rise from 656 nm to 486, where it is 2.43 and 2.28, so it has no Abbe number.", "Sunlight (AM1.5G) offers 11.5 mA/cm² above the band gap of 2.15 eV, of which a film 500 nm thick on a mirror, with no reflection at its front, absorbs 10.2 by direct transitions. With only the radiative loss of a perfect absorber with that gap, a film's efficiency would be 17.3%. That is as uncertain as the absorption near the edge.", "The shift exceeds the gap that it corrects, so the strength of the absorption near the edge is uncertain. Where that absorption is strong, the index is uncertain too, even at long wavelengths. In a magnet one shift for all transitions is crude, and those within an ion's own shell, which colour many such crystals, are missing. Its magnetic order, with its orbitals, has less symmetry than the given structure, and so adds to any difference between polarisations. Domains, or warmth, would average that part out. With Am, spin–orbit coupling could lower the edge by anything from almost nothing to about 1.2 eV, and no value from this spectrum is corrected for that. If p, d or f levels of Am and W form a band edge, spin–orbit coupling mixes them, which can brighten a weak or forbidden transition, though not one that parity forbids. r²SCAN misplaces the f levels of Am, so the transitions from or to them are unreliable.", "The order of its spins splits polarisations that the given structure makes alike, so the spread of the onsets is unsure, and the birefringence may owe something to that order.", "The remaining notes are on the crystal's structure and ground state.", "A distortion to a lower symmetry strains the crystal by up to 1.0% and shifts atoms by up to 0.04 Å, which is averaged out in the structure that is given."]}, "run_times": {"this_property": ["HSE06 single point with band energies, 2 runs (10 atoms, 48 k-points, bands at 5 k-points, spin-polarised): 86 s to 1.9 min each on 16 vCPUs (AMD EPYC).", "PBEsol+U single point, 2 runs (10 atoms, 16 k-points, spin-polarised): 14 to 17 s each on 4 vCPUs (Intel Xeon).", "PBEsol+U search for the lowest filling of the orbitals (10 atoms, 16 k-points, spin-polarised, light settings): 61 s on 4 vCPUs (Intel Xeon).", "r²SCAN single point with independent-particle optics, 2 runs (10 atoms, 252 k-points, spin-polarised): 58 s (1 k-point for the optics, 36 empty bands) and 3.5 min (55 empty bands, k·p interpolation between the k-points) on 16 vCPUs.", "Together these used 2.2 vCPU-hours."]}}